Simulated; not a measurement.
{"formula": "Bi4GeTe7", "space_group": "P-3m1", "property": "the band gap as a Kohn–Sham gap plus an explicit derivative discontinuity", "method": {"name": "the GLLB-SC potential, starting from the crystal as relaxed in r²SCAN+rVV10", "program": "GPAW 26.7.0", "run_in": "GLLB-SC", "in_general": "Kuisma and colleagues' potential (2010) models exact exchange, and jumps when an electron is added. It runs self-consistently on the ground state's structure, in any antiferromagnetic order, without spin–orbit coupling. Against measured gaps (Tran and Blaha's list, 2017), at measured cells, ours err by 0.35 eV without bias for 29 common s–p semiconductors. They average 0.8 eV too high for 19 wide-gap insulators, and 0.9 too low for four copper(I) compounds. GPAW gives the levels and the discontinuity, and our own scripts find the band edges. Any check in JDFTx uses pseudopotentials from an atomic solver of our own, since it can't read GPAW's files.", "caveats": ["The real crystal has Ge and Bi partly mixed. This is an ordered model of it."]}, "values": {"band_gap_in_GLLB-SC_in_eV": 1.05, "excess_of_the_least_direct_gap_over_the_band_gap_in_GLLB-SC_in_eV": 0}, "structure": {"cell": {"a": 4.359, "c": 24.436}, "sites": [["Bi", "2d", "1/3", "2/3", 0.1523], ["Bi", "2d", "1/3", "2/3", 0.4159], ["Ge", "1a", 0, 0, 0], ["Te", "1b", 0, 0, 0.5], ["Te", "2c", 0, 0, 0.2231], ["Te", "2d", "1/3", "2/3", 0.6549], ["Te", "2d", "1/3", "2/3", 0.9329]], "relaxed_in": "r²SCAN+rVV10", "starting_structure": "a calculated one from the Materials Project"}, "notes_on_the_results": {"notes": ["Band gap in GLLB-SC, by GPAW, on the structure that r²SCAN+rVV10 gave: 1.05 eV, direct, at A.", "The Kohn–Sham levels lie 0.73 eV apart, and the derivative discontinuity raises the empty ones by 0.32 eV.", "Band gap in r²SCAN+rVV10 itself, by our DFT code in the ground state: 0.79 eV, direct, at A."]}, "run_times": {"this_calculation": ["GPAW, GLLB-SC ground state and band-edge search (12 atoms, 98 k-points): 3.1 min on 16 vCPUs (AMD EPYC)."]}}